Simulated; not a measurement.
{"formula": "CsPbI3", "space_group": "Pnma", "property": "an insulator's gap by GW with its levels iterated, and r²SCAN's screening held", "method": {"name": "evGW₀, starting from the crystal as relaxed in r²SCAN+rVV10", "program": "VASP 6.6.1; our DFT code", "as_run": ["evGW₀, by VASP on top of our DFT code's G₀W₀, on the structure that r²SCAN+rVV10 relaxed in our DFT code, without spin–orbit coupling or phonons. The levels in G are iterated, while the orbitals and the screening stay r²SCAN's."], "by_quantity": ["band gap, least direct gap: evGW₀"], "in_general": "The quasiparticle levels are put back into the Green's function until they reproduce themselves, while the orbitals and the screening stay r²SCAN's. That suits s and p semiconductors, and fails where r²SCAN's bands are poor. Spin–orbit coupling and phonons are left out. On nine simple solids it missed measured gaps, with phonons' effect removed, by 0.1 eV on average and 0.4 at worst. Our DFT code calculates the first step and VASP the further cycles. Our own scripts extrapolate the first step in plane waves and k-points, add the cycles' change, and interpolate onto denser bands.", "caveats": ["Two forms have this group. This is the yellow one, and the black perovskite is calculated apart."]}, "notes": ["evGW₀, by VASP on top of our DFT code's G₀W₀, on the structure that r²SCAN+rVV10 relaxed in our DFT code, without spin–orbit coupling or phonons. The levels in G are iterated, while the orbitals and the screening stay r²SCAN's.", "Convergence: the first step is our DFT code's, extrapolated in its k-mesh and basis, with a remainder that is fitted to higher cutoffs in small cells. What the cycles add to it is VASP's, on 3 k-points with the screening cut off at 100 eV. The numerical error is about ±0.12 eV, its largest part from interpolating between the mesh's k-points."], "structure": {"cell": {"a": 10.448, "b": 4.789, "c": 17.746}, "sites": [["Cs", "4c", 0.0836, 0.25, 0.1715], ["Pb", "4c", 0.3396, 0.25, 0.9391], ["I", "4c", 0.1999, 0.25, 0.7862], ["I", "4c", 0.3385, 0.25, 0.5022], ["I", "4c", 0.4669, 0.25, 0.1142]], "relaxed_in": "r²SCAN+rVV10", "starting_structure": "a measured one from the Crystallography Open Database"}, "values": {"band_gap_by_evGW₀_in_eV": 4.14, "least_direct_gap_by_evGW₀_in_eV": 4.2}, "notes_on_the_results": {"notes": ["Band gap by evGW₀: 4.14 eV, indirect, from a point near k = (0, 0.17, 0) to the zone-boundary point k = (0.5, 0, 0). The least direct gap is 4.20 eV, at a point near k = (0.39, 0, 0). Other k-points, in another valley or along a flat band, lie so near an edge in energy that whether the gap is direct is too close to tell. Taken at face value, the valence band is 0.04 eV lower at a point near k = (0.27, 0, 0) than at a point near k = (0, 0.17, 0). Here k is in the reciprocal axes of the conventional cell.", "Between the two edge states r²SCAN gives a gap of 2.86 eV, one step of GW from it gives 3.99 and evGW₀ gives 4.14.", "One step keeps only the share Z of the correction, 0.79 at the top and 0.81 at the bottom, and iterating the levels restores part of the rest.", "Spin–orbit coupling narrows r²SCAN's gap by 0.70 eV, which isn't included."], "on_the_method": {"caveats": ["The numerical error is about ±0.12 eV, its largest part from interpolating between the mesh's k-points."], "uncertainty_of_the_calculation": {"band gap": "0.12 eV"}}}, "run_times": {"this_calculation": ["Our DFT code, G₀W₀@r²SCAN quasiparticle energies with their ground state, 3 runs (20 atoms): from 64 s (4 k-points, 2,164 bands, 100 eV screening cutoff) to 5.9 min (2 k-points, 2,333 bands, 105 eV screening cutoff) on 16 vCPUs (Intel Xeon), summing to 8.7 min.", "Our DFT code, G₀W₀@r²SCAN quasiparticle energies with their ground state, 4 runs (20 atoms): from 61 s (8 k-points, 2,164 bands, 100 eV screening cutoff) to 8.8 min (2 k-points, 8,617 bands, 260 eV screening cutoff) on 60 vCPUs (AMD EPYC), summing to 17 min.", "Our DFT code, r²SCAN+rVV10 single point with band energies, 2 runs (20 atoms, 12 k-points): 18 s (bands at 1 k-point) and 23 s (bands at 2 k-points) on 4 vCPUs (AMD EPYC).", "Our DFT code, r²SCAN+rVV10 single point with band energies (20 atoms, 12 k-points, bands at 8 k-points): 17 s on 16 vCPUs (Intel Xeon).", "Our DFT code, r²SCAN single point (20 atoms, 12 k-points): 16 s on 4 vCPUs (AMD EPYC).", "Our DFT code, r²SCAN single point (20 atoms, 48 k-points): 11 s on 16 vCPUs (AMD EPYC).", "Our DFT code, r²SCAN single point with band energies, 3 runs (20 atoms, 12 k-points): from 9 s (bands at 14 k-points) to 35 s (bands at 24 k-points) on 16 vCPUs, summing to 71 s.", "Our DFT code, r²SCAN single point with band energies (20 atoms, 12 k-points, bands at 4 k-points): 20 s on 4 vCPUs (AMD EPYC).", "Our DFT code, r²SCAN+SOC single point with band energies (20 atoms, 12 k-points, with a search for the band edges over many further k-points): 72 s on 16 vCPUs (Intel Xeon)."]}}